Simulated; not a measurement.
{"formula": "CsFe2SnBr8", "space_group": "P1", "property": "refractive index and optical absorption", "method": {"name": "r²SCAN+U+rVV10 by independent particles, moved to HSE06's gap, without excitons, local fields, phonons or spin–orbit coupling", "program": "dft", "known_error": "We have no test on magnets, and in our tests on 54 other crystals with direct gaps over 1.2 eV, it missed the refractive index measured below the gap by 3% on average."}, "notes": ["In a magnet one shift for all transitions is crude, and those within an ion's own shell, which colour many such crystals, are missing.", "The onsets share the error of HSE06's gap. In our tests on 44 magnetic insulators of 3d metals, HSE06 missed the measured gap, mostly an edge of absorption, by 0.7 eV on average, and was usually too wide.", "The remaining notes are on the crystal's structure and ground state.", "In our tests on five chlorides and bromides, the gap in r²SCAN with a U was up to 1.5 eV too narrow.", "r²SCAN+U+rVV10 can choose the wrong magnetic order, or give one to a crystal that really has none.", "With a U, an order of the d orbitals can distort a crystal far more than it really does."], "values": {"refractive_index_at_long_wavelengths": 2.04, "electronic_permittivity": 4.18, "refractive_index_at_589_nm": 2.24, "refractive_index_at_589_nm_by_polarisation": {"at 26° from c": 2.14, "at 52° from a": 2.21, "at 31° from b": 2.37}, "birefringence_at_long_wavelengths": 0.011, "birefringence_at_589_nm": 0.226, "abbe_number": null, "onset_of_direct_absorption_at_1_per_μm_eV": 1.93, "onset_above_band_gap_eV": 0.03, "onset_of_direct_absorption_at_10_per_μm_eV": 2.25, "direct_absorption_at_589_nm_per_μm": 1.9, "efficiency_of_an_ideal_solar_cell_0.5_μm_thick_by_direct_absorption_percent": 22.3}, "structure": {"cell": {"a": 6.857, "b": 6.861, "c": 10.5, "alpha": 89.89, "beta": 71.19, "gamma": 60.15}, "sites": [["Cs", "1a", 0, 0, 0], ["Fe", "1a", 0.4964, 0.2465, 0.7657], ["Fe", "1a", 0.5012, 0.7487, 0.2455], ["Sn", "1a", 0.9945, 0.502, 0.5185], ["Br", "1a", 0.1044, 0.8178, 0.3277], ["Br", "1a", 0.2183, 0.5705, 0.6796], ["Br", "1a", 0.3167, 0.3411, 0.0097], ["Br", "1a", 0.4916, 0.0769, 0.3235], ["Br", "1a", 0.5381, 0.8895, 0.6729], ["Br", "1a", 0.6558, 0.6715, 0.0061], ["Br", "1a", 0.7503, 0.4332, 0.3259], ["Br", "1a", 0.8979, 0.2083, 0.6804]], "relaxed_in": "r²SCAN+U+rVV10 (U = 2.5 eV on Fe)", "starting_structure": "a calculated one from the Alexandria database"}, "ground_state": {"method": "r²SCAN+U+rVV10", "program": "dft", "energy_above_hull_meV_per_atom": 101, "magnetic_order": "antiferromagnetic"}, "notes_on_the_results": {"notes": ["Every transition is moved up by 0.54 eV, which makes the least direct gap 1.93 eV, as in HSE06. The band gap in HSE06 is 1.90 eV, and without phonons nothing is absorbed between the two.", "The transition across r²SCAN+U+rVV10's least direct gap is weak: its Kane energy 2|p|²/m is 0.05 eV, as a mean over polarisations. The first transition at that point whose mean Kane energy is 1 eV or more lies 2.65 eV higher.", "The polarisations' onsets lie close together: their spread, from where one reaches 1 per μm to where all do, is 0.03 eV.", "Up to 9 eV, the mean ε₂, smoothed by 0.1 eV, has peaks of 1.5 at 2.3 eV, 2.1 at 3.6 eV, 4.3 at 4.8 eV and 3.7 at 6.3 eV.", "Light of 589 nm lies above the direct gap, so the index there is the real part of a complex one, which we haven't tested and which can change fast with the wavelength. The mean index doesn't rise from 656 nm to 486, where it is 2.36 and 1.87, so it has no Abbe number.", "Sunlight (AM1.5G) offers 16.9 mA/cm² above the band gap of 1.90 eV, of which a film 500 nm thick on a mirror, with no reflection at its front, absorbs 15.1. With only the radiative loss of a perfect absorber with that gap, a film's efficiency would be 22.3%.", "The remaining notes are on the crystal's structure and ground state.", "The crystal's relaxation began in space group R-3 with 12 atoms in the primitive cell, and didn't keep that symmetry."]}, "run_times": {"this_property": ["HSE06 single point with band energies (24 atoms, 12 k-points, bands at 8 k-points, spin-polarised): 2.8 min on 32 vCPUs (Intel Xeon).", "r²SCAN+U+rVV10 single point with independent-particle optics (24 atoms, 54 k-points, 268 bands, k·p interpolation between the k-points, spin-polarised): 5.2 min on 16 vCPUs (Intel Xeon).", "r²SCAN+U+rVV10 single point with independent-particle optics (24 atoms, 54 k-points, 1 k-point for the optics, 60 empty bands, spin-polarised): 7.3 min on 16 vCPUs (Intel Xeon).", "Together these used 4.9 vCPU-hours."]}}